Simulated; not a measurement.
{"series": "Interstitial F at the dislocations of GaAs", "what_changes": "the dislocation", "about": "These values are gathered from the members' own records, and the series may have further members that aren't given here. A pair of members is compared in the methods that have both. The methods disagree on it if two put it in opposite orders, each by more than any stated margin, and it's otherwise too close to tell if one is within that margin. Signs are counted likewise. A percentage is null where the mean size is within the margin. Agreement between methods doesn't show that they're right.", "quantities": [{"quantity": "the binding energy at the best place found, with the Fermi level at mid-gap unless a note says otherwise, in eV (positive for attraction)", "methods_and_checks": ["Plane-wave PAW DFT, on periodic arrays of dislocations 1 to 4 nm apart. r²SCAN relaxed the structures, and the other methods are single points. This kind of calculation missed its small check against measurements. In Si, r²SCAN binds neutral O 44% and neutral B 90% more strongly than measured, and neutral Au 53% more weakly, though measurements average over sites. A weaker check of sites, mostly against images of nitride alloys, passed with 9 of 10: in eight cases in GaN, AlN and diamond (four from one experiment) r²SCAN puts the solute on the observed side of the core, as its size alone would, and in GaN it picks the dislocation that gathers more Al, but not the one that gathers more Mg. Binding energies in other hosts, and the charge levels, are unchecked."], "members": [{"member": "30° Shockley partial (As core)", "note": "Its charge is −1 at the core and −1 in the perfect crystal. Its record lists doubts.", "r²SCAN": 1.14, "HSE06": 1.17, "dielectric-dependent r²SCAN hybrid": 1.16}, {"member": "30° Shockley partial (Ga core)", "note": "Its charge is +1 at the core and −1 in the perfect crystal. Its record lists doubts.", "r²SCAN": 1.65, "HSE06": 1.75, "dielectric-dependent r²SCAN hybrid": 1.73}, {"member": "90° Shockley partial (As core; double period)", "note": "Its charge is −1 at the core and −1 in the perfect crystal. Its record lists doubts.", "r²SCAN": 0.97, "HSE06": 1.0, "dielectric-dependent r²SCAN hybrid": 1.0}, {"member": "90° Shockley partial (Ga core; double period)", "note": "Its charge is +1 at the core and −1 in the perfect crystal. Its record lists doubts.", "r²SCAN": 1.6, "HSE06": 1.73, "dielectric-dependent r²SCAN hybrid": 1.68}, {"member": "Frank partial of vacancy type (As core)", "note": "Its charge is +1 at the core and −1 in the perfect crystal. Its Fermi level is 58% of the way up the gap. Its record lists doubts.", "r²SCAN": 1.13, "HSE06": 1.17, "dielectric-dependent r²SCAN hybrid": 1.09}, {"member": "Frank partial of vacancy type (Ga core)", "note": "Its charge is +1 at the core and −1 in the perfect crystal. Its record lists doubts.", "r²SCAN": 1.38, "HSE06": 1.47, "dielectric-dependent r²SCAN hybrid": 1.45}, {"member": "Lomer edge dislocation (As core)", "note": "Its charge is −1 at the core and −1 in the perfect crystal. Its Fermi level is 47% of the way up the gap. In r²SCAN the clean cell would itself take up charge at that Fermi level, so the neutral line isn't the true reference there. Its record lists other doubts.", "r²SCAN": 1.38, "HSE06": 1.4, "dielectric-dependent r²SCAN hybrid": 1.43}, {"member": "Lomer edge dislocation (Ga core)", "note": "Its charge is +1 at the core and −1 in the perfect crystal. Its Fermi level is 47% of the way up the gap. In r²SCAN the clean cell would itself take up charge at that Fermi level, so the neutral line isn't the true reference there. Its record lists other doubts.", "r²SCAN": 1.8, "HSE06": 1.96, "dielectric-dependent r²SCAN hybrid": 1.91}, {"member": "perfect screw dislocation (glide set)", "note": "Its charge is +1 at the core and −1 in the perfect crystal.", "r²SCAN": 1.82, "HSE06": 1.98, "dielectric-dependent r²SCAN hybrid": 1.91}, {"member": "perfect 60° dislocation (As core)", "note": "Its charge is +1 at the core and −1 in the perfect crystal. Its record lists doubts.", "r²SCAN": 0.75, "HSE06": 0.83, "dielectric-dependent r²SCAN hybrid": 0.76}, {"member": "perfect 60° dislocation (Ga core)", "note": "Its charge is −1 at the core and −1 in the perfect crystal. Its record lists doubts.", "r²SCAN": 1.39, "HSE06": 1.4, "dielectric-dependent r²SCAN hybrid": 1.42}], "agreement": {"margin": 0.03, "all methods": {"on_each_member's_sign": {"agree": 11, "disagree": 0}, "on_each_pair's_order": {"agree": 49, "disagree": 0, "too_close_to_tell": 6}}, "HSE06 against r²SCAN": {"on_each_member's_sign": {"agree": 11, "disagree": 0}, "on_each_pair's_order": {"agree": 49, "disagree": 0, "too_close_to_tell": 6}, "mean_difference": 0.0773, "mean_absolute_difference_as_percent_of_the_mean_size": 5.7, "mean_absolute_difference_in_changes_between_members_as_percent_of_their_mean_size": 16.1}, "dielectric-dependent r²SCAN hybrid against r²SCAN": {"on_each_member's_sign": {"agree": 11, "disagree": 0}, "on_each_pair's_order": {"agree": 50, "disagree": 0, "too_close_to_tell": 5}, "mean_difference": 0.0482, "mean_absolute_difference_as_percent_of_the_mean_size": 4.1, "mean_absolute_difference_in_changes_between_members_as_percent_of_their_mean_size": 12.5}}}]}